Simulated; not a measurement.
{"formula": "CaZr(PO4)2", "space_group": "C2/m", "property": "spin–orbit splittings at the band edges", "method": {"name": "r²SCAN with spin–orbit coupling", "program": "dft", "known_error": "In our tests on 11 semiconductors with no atom heavier than tellurium, r²SCAN's split-off energies were typically 5% under the measured ones (in Carrier and Wei, arXiv:cond-mat/0403409), while its gaps are usually too narrow, and its spin splittings have had only one test against measurement (Sakano et al., arXiv:1205.3005)."}, "notes": ["The bands, and so the gap, were made self-consistent with spin–orbit coupling, with no atom moved.", "The crystal has an inversion, which with time reversal keeps every level twofold, so no band's spins are split.", "Coordinates of k are in the reciprocal axes of the conventional cell.", "The remaining notes are on the crystal's structure and ground state.", "The gap in r²SCAN is typically 20 to 30% too narrow, by our tests."], "caution": "The crystal's structure or ground state is in some doubt; see the notes after the results.", "values": {"r²SCAN_gap_without_the_coupling_eV": 4.32, "r²SCAN_gap_with_the_coupling_eV": 4.32, "valence_top_at": "near k = (0.23, 0.01, −0.1)", "conduction_bottom_at": "zone-boundary point k = (1, 0, 0)", "valence_spin_splitting_meV": 0, "valence_spin_splitting_coefficient_α_eV_Å": 0, "conduction_spin_splitting_meV": 0, "conduction_spin_splitting_coefficient_α_eV_Å": 0}, "structure": {"cell": {"a": 8.202, "b": 5.353, "c": 7.196, "beta": 90.29}, "sites": [["Ca", "2a", 0, 0, 0], ["Zr", "2c", 0, 0, 0.5], ["P", "4i", 0.3578, 0, 0.7379], ["O", "4i", 0.2404, 0, 0.5706], ["O", "4i", 0.2755, 0, 0.923], ["O", "8j", 0.033, 0.2628, 0.2831]], "relaxed_in": "r²SCAN", "starting_structure": "a calculated one from the Open Quantum Materials Database"}, "ground_state": {"method": "r²SCAN", "program": "dft", "energy_above_hull_meV_per_atom": 42, "magnetic_order": "none"}, "notes_on_the_results": {"notes": ["Without the coupling, neither edge is a threefold level that lies clear of the other bands, so no split-off energy is given.", "The remaining notes are on the crystal's structure and ground state.", "The crystal lies 42 meV per atom above another structure of this formula, one from the Materials Project in space group Pnma."]}, "run_times": {"this_property": ["r²SCAN+SOC single point with band energies (12 atoms, 60 k-points, with a search for the band edges over many further k-points): 13 s on 16 vCPUs (AMD EPYC)."]}}